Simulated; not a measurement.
{"formula": "CuCd(SeO3)2", "space_group": "P2_1/c", "property": "effective masses", "method": {"name": "r²SCAN without spin–orbit coupling or phonons, as the bare bands' conductivity masses, averaged over each edge's carriers at 300 K", "program": "The DFT code and BoltzTraP2 26.3.1"}, "notes": ["A carrier's mass is the harmonic mean over directions.", "The distance to the next band is the least at one k-point, among the states within 0.1 eV of the edge.", "The moments are held in their order, which a real crystal may have lost at 300 K. Another order, even of nearly the same energy, can halve or double a heavy mass.", "Values are capped at 50 mₑ. A heavier mass is only rough, and the interpolation's noise can make it far too light.", "The remaining notes are on the crystal's structure and ground state.", "r²SCAN can choose the wrong magnetic order, or give one to a crystal that really has none."], "caution": "Some of these results are doubtful; see the notes after them.", "structure": {"cell": {"a": 7.495, "b": 10.497, "c": 7.285, "beta": 93.77}, "sites": [["Cu", "4e", 0.1842, 0.0837, 0.4755], ["Cd", "4e", 0.241, 0.0466, 0.0173], ["Se", "4e", 0.0657, 0.7217, 0.7471], ["Se", "4e", 0.4437, 0.6044, 0.1962], ["O", "4e", 0.0417, 0.6244, 0.9314], ["O", "4e", 0.0422, 0.6135, 0.5718], ["O", "4e", 0.141, 0.2063, 0.2726], ["O", "4e", 0.2842, 0.0134, 0.7101], ["O", "4e", 0.3678, 0.012, 0.3315], ["O", "4e", 0.4797, 0.633, 0.4236]], "relaxed_in": "r²SCAN", "starting_structure": "a measured one from the Crystallography Open Database"}, "values": {"electron_mass_mₑ": 50, "electron_masses_by_direction_mₑ": {"along b": 25, "along c": "over 50", "normal to the bc plane": "over 50"}, "electron_density_of_states_mass_mₑ": 18, "effective_density_of_conduction_states_at_300_K_per_cm3": 1.9e+21, "distance_to_the_next_conduction_band_of_its_spin_eV": 0.0, "hole_mass_mₑ": 10, "hole_masses_by_direction_mₑ": {"along b": 7.1, "along c": 7.4, "normal to the bc plane": "over 50"}, "hole_density_of_states_mass_mₑ": 5.6, "effective_density_of_valence_states_at_300_K_per_cm3": 3.4e+20, "distance_to_the_next_valence_band_of_its_spin_eV": 0.0}, "ground_state": {"method": "r²SCAN", "program": "dft", "energy_above_hull_meV_per_atom": 0, "magnetic_order": "antiferromagnetic"}, "notes_on_the_results": {"notes": ["Electrons: 25.4 mₑ along b, 50 along c and over 750 normal to the bc plane, with a harmonic mean of 49.6. Their density-of-states mass, with all bands and valleys, is 18.1 mₑ. At the edge's own wavevector, the next band of its spin lies 0.02 eV higher. Among the states within 0.1 eV of the edge, that vertical distance falls to zero.", "Holes: 7.11 mₑ along b, 7.38 along c and 92 normal to the bc plane, with a harmonic mean of 10.5. Their density-of-states mass, with all bands and valleys, is 5.63 mₑ. At the edge's own wavevector, the next band of its spin lies 0.13 eV lower. Among the states within 0.1 eV of the edge, that vertical distance falls to zero.", "The gap of these bands, 1.74 eV, is well under HSE06's, 4.02, but HSE06 can overstate the gaps of such compounds, so either may be the nearer.", "The magnetic cell is twice as large as the crystal's primitive cell. That folds the bands, so the next band can be the same one, brought from another wavevector.", "A check of the slopes at some points suggests that the interpolation makes the electrons about 9% too heavy.", "The remaining notes are on the crystal's structure and ground state.", "Without a U, the gap in r²SCAN of a compound with moments on an open d shell can be several times too narrow."], "on_the_method": {"known_error": "We have no test on magnets or on bands as narrow as its electrons' and holes', whose masses depend strongly on the functional, and whose real carriers often hop as small polarons."}}, "run_times": {"this_property": ["r²SCAN single point with band energies, 8 runs (80 atoms, 42 k-points, spin-polarised): from 68 s (bands at 1 k-point) to 9.7 min (bands at 160 k-points) on 16 vCPUs, summing to 44 min.", "BoltzTraP2, band interpolation and Boltzmann transport (80 atoms, 28 bands, 123 irreducible k-points): 4 s on 4 vCPUs (AMD EPYC).", "Together these used 12 vCPU-hours."]}}